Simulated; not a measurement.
{"step": "Co(tmeda)Cl2* → Co(CH3N(CH2)CH2CH2N(CH3)CH3)Cl2* + H*", "abbreviations": {"tmeda": "tetramethylethylenediamine, C6H16N2"}, "face": "CoAl(110)", "about": "Part of a network of reactions for the thermal atomic layer deposition of CoAl on itself. The slab was cut from the crystal at rev-vdW-DF2's lattice (a = 2.839 Å), and is 6.2 Å thick, with its lowest 50% of atoms held and Al and Co outermost. It's the face that NiAl and RhAl have lowest in rev-vdW-DF2, and its surface energy is 5% above that of CoAl's own lowest, (210), at the middle of the film's range of chemical potentials. In rev-vdW-DF2's tests of this slab with Cl, CO and an adatom, a finer k-mesh than the energies' moved an energy of adsorption by up to 0.02 eV (0.8%), a wider cell (where the site was the same) by 0.006 eV (0.3%), and more held layers by 0.04 eV (1.9%), where the percentages are of those energies' mean size. The clean slab has no moment in rev-vdW-DF2, but r²SCAN+rVV10 has a magnetic state that is 41 meV an atom lower, which isn't used.", "method": "Plane-wave PAW DFT in our DFT code. rev-vdW-DF2 made the structures and vibrations, from starts that learned potentials proposed, and r²SCAN+rVV10, optB88-vdW and RPBE are single points on those structures. optB88-vdW is close kin to rev-vdW-DF2, so their agreement shows little, and RPBE has no dispersion, so it binds large fragments too weakly. A star marks what is adsorbed. Each fragment is alone in its cell on a clean face, where a film that grows is crowded and rough. Energies are electronic, with no zero-point energy unless they say so. The slab is Al56Co56, with its lowest 56 atoms held, in a cell of 1.60 nm² by 25 Å, with a dipole correction. Its k-mesh is 2×2 shifted for structures and 2×2 shifted for energies, which are extrapolated from a Gaussian smearing of 0.2 eV. Each energy had a search for lower electronic states. rev-vdW-DF2's also tested for a magnet, and the other methods have spin only where it found one. Wavenumbers are with the slab held still, so by the reduced mass the stretch of a bond to one of its atoms is too low, by up to about half where that atom is much the lighter. Reactants and products are each at their lowest found, and apart, from runs that aren't among those timed here. For a metal complex that any cycle doses, a whole silane, H2, O2, O3 and N2O, that is only among the forms in which it lands from the gas. Free molecules and solids were relaxed in rev-vdW-DF2 too, in cells and meshes of their own, and each method has one cutoff for them and the slab. Atoms count as bonded within 1.22 times the sum of their covalent radii plus 0.1 Å, and hollows of different stacking aren't told apart.", "search": "The learned potential PET-MAD began 18 scans and 40 guesses with the bonds half made, and refined the lowest, which it also tried at 24 other places. Another learned potential climbed from 32 copies of the lowest tops. DFT tried 4 of the lowest paths, and a lower one may exist. Moves between sites and conformers are taken to be faster than the step. One calculator jumped between all these structures, which is the likely cause of any warning on its trajectory's energy.", "known_errors": ["Against 15 barriers of small molecules on Ru, Rh, Ir and NiAl, derived from measurements (three are those of functionals that match molecular beams, one of them RPBE), the mean absolute error was 0.41 eV (46% of the mean size) in rev-vdW-DF2, 0.50 (55%) in r²SCAN+rVV10, 0.35 (39%) in optB88-vdW and 0.16 (18%) in RPBE. On average rev-vdW-DF2 put the 7 from the gas 0.56 eV (77%) too low, the 5 splittings on the surface 0.29 eV (31%) too low and the 3 recombinations 0.28 eV (22%) too high. In rev-vdW-DF2, 29 differences between them of over 0.2 eV (0.87 on average) were 58% off, and 86% had the right sign. So rev-vdW-DF2 missed our pass mark (0.2 eV and 25%, with differences under 50% off and 85% right in sign). RPBE met it. Trends between faces are barely tested. No measured case had a halogen, a precursor or a large ligand, or was on Mo or a silicide.", "In all 26 whole reactions that were checked against tabulated enthalpies (of metal halides, carbonyls and RuO₄), all four methods put the way from the gaseous precursor to the film too far uphill, by a mean 1.6 to 1.9 eV a molecule (47% to 57% of the mean size). Their spread doesn't show this error, and how it's shared among the steps is unknown.", "A random 162 steps were searched again on PET-MAD alone, about three times as hard and from another seed. In rev-vdW-DF2 its top was over 0.1 eV lower (about 14% of a typical barrier) in 24, and that much higher in 11. Only 10 of the lower ones were converged saddles that lead to the products, and those were at most 0.5 eV lower.", "As a test of the program alone, VASP made r²SCAN+rVV10 single points on the same structures for 1099 steps of smaller fragments without spin. Its barriers differed from our DFT code's by a mean 0.004 eV (0.6% of their mean size), and by at most 0.03."], "outcome": "The top is a saddle that was converged on DFT's forces, with a negative curvature along its mode. DFT relaxations from its two sides gave the structures before and after it. Those could stop at 0.05 eV/Å, so either may be a shelf and no true minimum.", "top_above_the_reactants_eV": {"rev-vdW-DF2": 0.6, "optB88-vdW": 0.75, "RPBE": 1.29}, "top_above_the_free_molecule_eV": {"rev-vdW-DF2": -1.45, "optB88-vdW": -1.29, "RPBE": 1.13, "range": "2.58 eV, 200% of their mean size (0.16 eV without RPBE)", "signs": "differ, but only by RPBE's"}, "reaction_energy_eV": {"rev-vdW-DF2": -0.6, "optB88-vdW": -0.41, "RPBE": -0.23, "signs": "agree"}, "rates": {"about": "By transition-state theory, at kT/h over the highest in free energy of the top and the two sides, with no tunnelling, diffusion or count of equivalent paths. Where two fragments meet, a constant is per site, and is to be multiplied by both coverages. The adsorbate's atoms vibrate harmonically on a rigid slab, with imaginary modes and those under 50 cm⁻¹ raised to that, which understates the entropy of what is loosely bound.", "°C": [200, 300, 400], "forward": {"rev-vdW-DF2_zero_point_change_to_the_top_eV": -0.12, "rev-vdW-DF2_prefactor_over_the_top_at_300_°C_per_s": "2.2e+11", "log10_rate_constant_per_s": {"rev-vdW-DF2": [6.2, 7.1, 7.7], "r²SCAN+rVV10": [8.3, 8.9, 9.2], "optB88-vdW": [4.6, 5.8, 6.6], "RPBE": [-1.2, 1.0, 2.5], "range": [9.5, 7.9, 6.7], "range_without_RPBE": [3.7, 3.1, 2.6]}}, "backward": {"rev-vdW-DF2_zero_point_change_to_the_top_eV": 0.08, "rev-vdW-DF2_prefactor_over_the_top_at_300_°C_per_s": "2.1e+12", "log10_rate_constant_per_s": {"rev-vdW-DF2": [-1.3, 1.1, 2.8], "r²SCAN+rVV10": [-1.7, 0.7, 2.4], "optB88-vdW": [-0.9, 1.4, 3.0], "RPBE": [-4.7, -1.7, 0.3], "range": [3.8, 3.1, 2.7], "range_without_RPBE": [0.8, 0.7, 0.6]}}, "from_the_gas": {"about": "Of an ideal gas that is trapped at every collision, and then either leaves or takes this step, on 15 sites a nm².", "collisions_per_site_and_s_at_10_Pa": [5100.0, 4700.0, 4300.0], "log10_chance_per_collision": {"rev-vdW-DF2": [0.0, 0.0, 0.0], "optB88-vdW": [0.0, 0.0, 0.0], "RPBE": [-19.1, -17.0, -15.6], "range": [19.1, 17.0, 15.6], "range_without_RPBE": [0.0, 0.0, 0.0]}}}, "in_rev-vdW-DF2": {"apart": {"Co(tmeda)Cl2*": "Co to 1 Al and 1 Co; Cl to 2 Al and 1 Co; Cl to 1 Co", "Co(CH3N(CH2)CH2CH2N(CH3)CH3)Cl2*": "Co to 1 Al and 1 Co; C to 2 Co; H to 1 Co; Cl to 2 Al and 1 Co; Cl to 1 Co", "H*": "H to 2 Co"}, "along_the_path": {"before": {"eV_against_the_top_on_the_structures_mesh": -0.5, "parting_C2–H4_Å": 1.1, "bonded": "Co to 1 Al; Cl to 1 Co (×2)"}, "top": {"eV_against_the_top_on_the_structures_mesh": 0.0, "parting_C2–H4_Å": 1.49, "bonded": "Co to 1 Al; C to 1 Co; H to 1 Co; Cl to 1 Co (×2)"}, "after": {"eV_against_the_top_on_the_structures_mesh": -0.61, "parting_C2–H4_Å": 2.53, "bonded": "Co to 1 Al; C to 1 Co; H to 1 Al and 2 Co; Cl to 1 Co (×2)"}}, "at_the_top": {"bonds_to_the_slab_Å": {"Co1–Al(s)": [2.63], "C2–Co(s)": [2.15], "H4–Co(s)": [1.53], "Cl26–Co(s)": [2.29], "Cl27–Co(s)": [2.3]}, "own_bonds_Å": {"Co1–N6": 2.0, "C2–N6": 1.51, "N6–C7": 1.49, "N6–C11": 1.49, "C11–C14": 1.51, "Co1–N17": 2.06, "C14–N17": 1.5, "N17–C18": 1.48, "N17–C22": 1.49, "Co1–Cl26": 2.21, "Co1–Cl27": 2.2}, "bader_charge_e": -0.68, "bader_charges_e": {"Co1": 0.52, "C2": 0.09, "N6": -0.89, "C7": 0.28, "C11": 0.28, "C14": 0.29, "N17": -0.92, "C18": 0.26, "C22": 0.29, "Cl26": -0.56, "Cl27": -0.57}, "work_function_eV": {"clean": 5.01, "with_it": 3.47}, "d_band_centre_of_the_bonded_atoms_when_clean_eV": -0.72, "largest_move_of_a_slab_atom_Å": 0.16, "wavenumbers_cm-1": "954i 39 47 67 90 98 118 145 172 180 193 202 224 228 232 244 258 267 303 310 317 332 344 353 407 426 457 476 489 589 597 728 768 801 895 934 940 976 985 1044 1053 1077 1096 1101 1156 1171 1188 1215 1220 1255 1272 1332 1367 1378 1385 1406 1407 1416 1422 1434 1439 1439 1445 1456 1468 1895 2873 2890 2912 2914 2916 2922 2955 2972 3004 3009 3022 3023 3031 3060 3062", "structure_Å": "Co1 0.00 0.00 2.58; C2 0.04 3.01 2.12; H3 1.12 3.13 2.14; H4 -0.96 2.56 1.11; H5 -0.41 3.94 2.51; N6 -0.30 1.91 3.09; C7 0.50 2.19 4.31; H8 0.34 1.41 5.07; H9 1.56 2.19 4.04; H10 0.23 3.17 4.73; C11 -1.76 1.98 3.40; H12 -2.31 1.87 2.45; H13 -2.01 2.97 3.83; C14 -2.12 0.87 4.35; H15 -3.21 0.81 4.49; H16 -1.68 1.03 5.34; N17 -1.61 -0.43 3.80; C18 -2.73 -1.15 3.16; H19 -3.21 -0.51 2.41; H20 -3.48 -1.44 3.92; H21 -2.36 -2.06 2.66; C22 -1.10 -1.27 4.92; H23 -0.83 -2.26 4.53; H24 -0.22 -0.81 5.37; H25 -1.89 -1.38 5.68; Cl26 0.30 -2.15 2.18; Cl27 2.11 0.37 2.07; Al(s) -0.05 0.53 0.00; Co(s) -0.04 2.99 -0.04; Co(s) -0.03 -1.93 -0.08; Co(s) 2.37 -0.27 -0.12"}}, "notes": ["Whatever has over nine atoms other than H is in a wider cell than the rest. Each energy is taken against its own cell's clean slab."], "doubts": ["Some of these results are doubtful; see the notes after them."], "notes_on_the_results": {"doubts": ["Co(tmeda)Cl2* has a moment, but r²SCAN+rVV10 would make the whole slab a magnet. So that method ran without spin, and its energy includes rev-vdW-DF2's change with spin, of -0.65 eV.", "Co(tmeda)Cl2* has a moment in RPBE that differs from rev-vdW-DF2's by over 2 μB, so that energy may include the slab's own magnetism.", "Co(CH3N(CH2)CH2CH2N(CH3)CH3)Cl2* has a moment, but r²SCAN+rVV10 would make the whole slab a magnet. So that method ran without spin, and its energy includes rev-vdW-DF2's change with spin, of -0.51 eV."]}, "run_times": ["a search for a fragment's poses with the learned potential PET-MAD (139 atoms): 1,098 s on 16 vCPUs (AMD EPYC).", "a search for a step's saddles with the learned potential PET-MAD (139 atoms): 2,548 s on 16 vCPUs (Intel Xeon).", "rev-vdW-DF2 search for a saddle and its ends in our DFT code, with the learned potential PET-MAD choosing the steps, 2 runs (139 atoms): 1,597 to 4,409 s each on 16 vCPUs (AMD EPYC, Intel Xeon).", "rev-vdW-DF2 relaxation of a slab in our DFT code (112 atoms): 90 s on 16 vCPUs (AMD EPYC).", "rev-vdW-DF2 single point on a slab in our DFT code, with a search for lower electronic states, 3 runs (112 to 139 atoms): 39 to 1,144 s each on 16 vCPUs (AMD EPYC).", "r²SCAN+rVV10 single point on a slab in our DFT code, with a search for lower electronic states, 2 runs (112 to 139 atoms): 229 to 249 s each on 16 vCPUs (AMD EPYC).", "optB88-vdW single point on a slab in our DFT code, with a search for lower electronic states, 2 runs (112 to 139 atoms): 59 to 68 s each on 16 vCPUs (AMD EPYC).", "RPBE single point on a slab in our DFT code, with a search for lower electronic states, 2 runs (112 to 139 atoms): 37 to 59 s each on 16 vCPUs (AMD EPYC, Intel Xeon).", "searches for saddles and their ends with a learned potential, and not DFT (139 atoms): 32 s on one shared H100.", "rev-vdW-DF2 force constants of an adsorbate by finite differences in our DFT code, 5 runs (139 atoms): 978 to 1,348 s each on 16 vCPUs (AMD EPYC, Intel Xeon)."]}